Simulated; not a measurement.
{"material": "amorphous Al₄₅Ti₃₀Hf₂₅ oxide", "nominal_atomic_percent": {"Al": 16.22, "Hf": 9.01, "O": 63.96, "Ti": 10.81}, "how_its_cells_were_made": "The learned potential PET-MAD-S 1.6 cooled 6 melts of about 99 atoms (starting temperature 3900 to 4400 K) at 85 to 98 K/ps, with its pressure corrected to DFT's, to 45% of their starting temperature, and then to 300 K in a few ps. VASP, in r²SCAN+rVV10 without spin, then relaxed each glass's atoms and volume at 0 K. Springs kept the hot anions from pairing. So fast a quench leaves more disorder than a real glass has, and the composition may really crystallise or unmix.", "cell": "Number 1 of 6. One cell's values scatter about the glass's.", "atoms_in_the_cell": {"Al": 16, "Hf": 9, "O": 64, "Ti": 11}, "structure": {"method": "A learned potential's quench, last relaxed in r²SCAN+rVV10 by our DFT code.", "cubic_cell_side_angstrom": 10.439, "positions_angstrom": {"Al": [[0.0, 6.43, 5.59], [8.6, 2.37, 2.46], [7.13, 9.38, 4.23], [8.94, 6.52, 0.36], [7.67, 4.38, 9.82], [2.08, 7.57, 6.99], [10.43, 5.04, 2.81], [3.17, 0.63, 0.51], [10.2, 8.49, 8.48], [6.5, 3.09, 4.21], [5.99, 1.99, 0.83], [8.13, 1.56, 5.83], [8.85, 7.84, 2.86], [9.7, 9.09, 5.82], [10.28, 1.33, 7.83], [5.33, 10.09, 9.42]], "Hf": [[7.7, 6.14, 7.3], [0.81, 2.55, 0.62], [3.11, 1.98, 7.96], [8.46, 10.04, 0.92], [0.83, 3.28, 5.47], [6.25, 2.69, 7.9], [0.99, 0.15, 2.92], [0.44, 4.79, 8.69], [3.25, 5.68, 4.23]], "O": [[9.82, 5.58, 7.13], [9.36, 6.23, 2.15], [10.33, 7.12, 9.83], [10.37, 4.87, 4.59], [1.49, 0.82, 7.33], [6.43, 7.43, 6.2], [1.58, 4.41, 0.09], [5.83, 9.42, 7.63], [2.41, 1.82, 9.86], [1.81, 6.56, 5.4], [9.35, 4.74, 10.23], [7.18, 3.64, 2.57], [4.96, 0.6, 0.6], [9.71, 10.09, 7.56], [5.05, 2.13, 3.64], [10.05, 3.46, 2.15], [7.49, 1.34, 1.48], [8.47, 8.09, 7.77], [4.77, 3.24, 1.21], [7.72, 1.23, 7.61], [8.13, 2.02, 4.13], [9.73, 2.22, 6.37], [1.62, 8.52, 8.73], [1.94, 9.93, 1.13], [1.54, 3.51, 7.39], [4.01, 5.96, 9.95], [7.2, 10.1, 9.68], [4.94, 1.2, 8.41], [0.06, 8.72, 2.24], [8.11, 10.03, 5.62], [3.27, 1.66, 5.82], [5.54, 9.72, 4.86], [3.52, 9.87, 9.49], [0.32, 7.93, 6.78], [0.52, 9.87, 4.84], [1.01, 1.76, 4.28], [6.58, 2.63, 5.91], [6.56, 5.29, 0.66], [10.32, 2.41, 9.26], [2.94, 9.06, 6.16], [7.64, 4.2, 8.05], [2.85, 0.1, 3.83], [2.31, 1.77, 1.95], [5.73, 5.92, 8.14], [4.1, 5.76, 2.21], [3.81, 7.48, 7.67], [10.0, 1.07, 1.67], [8.28, 9.68, 2.96], [7.72, 6.39, 9.43], [7.1, 7.62, 3.57], [5.45, 4.74, 4.01], [9.45, 7.64, 4.67], [1.66, 5.62, 2.58], [4.5, 7.24, 4.67], [3.93, 5.18, 6.12], [1.98, 5.97, 8.12], [7.57, 5.34, 5.43], [4.35, 3.6, 8.14], [5.26, 8.28, 10.02], [10.01, 9.62, 10.05], [6.77, 2.85, 9.92], [8.21, 8.04, 1.04], [2.62, 3.73, 4.3], [2.34, 7.43, 0.59]], "Ti": [[2.1, 0.13, 5.63], [4.88, 8.58, 6.04], [0.79, 8.56, 0.58], [2.7, 5.68, 0.99], [3.87, 5.4, 7.81], [3.32, 2.0, 3.84], [3.28, 8.05, 9.41], [5.84, 6.59, 9.86], [5.59, 4.54, 2.04], [7.61, 9.79, 7.86], [6.32, 6.38, 4.66]]}}, "density": {"method": "The volume that VASP's r²SCAN+rVV10 gave after the learned potential's quench.", "known_error": "It was 4% from the measured density (root mean square) in 45 oxide glasses and dense films.", "g_per_cm3": 5.24}, "thermal_conductivity": {"method": "Calculated by the harmonic theory of Allen and Feldman, in r²SCAN+rVV10 without spin, by our plane-wave PAW DFT code. That relaxed the cell's atoms again at its volume, to 0.003 eV/Å, and found its force constants by perturbation theory, at 500 eV and Γ. They were interpolated to 4×4×4 wavevectors, with the long-ranged forces of the Born charges. A mode's diffusivity sums its couplings to the others by the heat flux, and we gave that sum's delta function a Gaussian's standard deviation of 1.3 meV, which is four spacings of the lower half of the modes. The modes have Bose–Einstein statistics, and the structure is frozen at every temperature. Anharmonicity, the long free paths of sound waves, any electrons' heat and a film's interfaces are left out.", "known_error": "It usually reads low, and it failed its check on films. For about 55 bulk oxide glasses at room temperature, it gave a median 0.8 of the measured value, and 0.65 to 1.1 for eight in ten. About a quarter of those were measured as diffusivities, which we multiplied by our own heat capacities. For 19 oxide and nitride films the median was 0.8 too, but that range was 0.5 to 1.6, and it predicted the changes between one laboratory's films no better than assuming none. In–Zn and In–Ga–Zn oxides read 0.45 to 0.75, and no oxide of Hf or Zr could be checked. Other temperatures are nearly unchecked, and the cold values can be much lower still, as Si₃N₄'s was at 100 K.", "at_300_k_w_per_m_k": 0.997, "along_x_y_and_z_at_300_k_w_per_m_k": [1.01, 0.993, 0.99], "by_temperature_w_per_m_k": {"100 K": 0.393, "150 K": 0.606, "200 K": 0.776, "250 K": 0.903, "300 K": 0.997, "400 K": 1.12, "500 K": 1.19, "600 K": 1.23}}, "dielectric_response": {"method": "Perturbation theory in r²SCAN+rVV10 by our DFT code, on a shifted 2×2×2 mesh, with the ions' part from the harmonic modes at Γ. One soft mode can dominate that part in a cell.", "known_error": "These weren't themselves checked against measurements. In 356 oxide cells both constants were a median 2% above those of a method in VASP, whose static constant erred by about 25% against measured oxides. That one was 1.6 to 1.8 times too high for five of nine films with much La or Zr, and only 0.4 to 0.6 of the four highest measured constants, those of Nb₂O₅, SrTa₂O₆, LaLuO₃ and a bismuth borate.", "electronic_dielectric_constant": 3.98, "static_dielectric_constant": 15.5, "mean_born_charges_e": {"Al": 3.1, "Hf": 5.01, "O": -2.24, "Ti": 4.44}}, "run_times": ["r²SCAN+rVV10 relaxation, perturbation theory with a field and Allen–Feldman sums in our DFT code (100 atoms): 458 s on 16 vCPUs (AMD EPYC)."]}